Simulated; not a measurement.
{"formula": "Ba3Si6O12N2", "space_group": "P-3", "property": "band gap", "method": {"name": "HSE06, without phonons or spin–orbit coupling, but for the values that name the coupling", "program": "dft"}, "structure": {"cell": {"a": 7.521, "c": 6.487}, "sites": [["Ba", "1a", 0, 0, 0], ["Ba", "2d", "1/3", "2/3", 0.102], ["Si", "6g", 0.1713, 0.4068, 0.6103], ["O", "6g", 0.0154, 0.3178, 0.4101], ["O", "6g", 0.0615, 0.3607, 0.8284], ["N", "2d", "1/3", "2/3", 0.5648]], "relaxed_in": "r²SCAN", "starting_structure": "a calculated one from the Materials Project"}, "values": {"band_gap_eV": 6.35, "gap_type": "indirect", "valence_top_at": "A", "conduction_bottom_at": "Γ", "least_direct_gap_eV": 6.61, "least_direct_gap_at": "Γ", "band_gap_with_spin_orbit_eV": 6.35}, "measured": ["Measured: optical gap 5.25 eV (powder, Tauc plot with exponent 1/2, diffuse reflectance)."], "ground_state": {"method": "r²SCAN", "program": "dft", "energy_above_hull_meV_per_atom": 0, "band_gap_eV": 5.33, "magnetic_order": "none"}, "notes_on_the_results": {"notes": ["Spin–orbit coupling doesn't change the gap in r²SCAN on this structure, and so is taken not to change HSE06's."], "on_the_method": {"known_error": "In our tests on 19 crystals other than halides to which it gave over 6 eV, HSE06 missed the measured gap, mostly an edge of absorption, by 0.65 eV on average, and was usually too narrow."}}, "run_times": {"this_property": ["HSE06 single point with band energies (23 atoms, 18 k-points, bands at 1 k-point): 28 s on 16 vCPUs (AMD EPYC).", "r²SCAN+SOC single point with band energies (23 atoms, 36 k-points, with a search for the band edges): 2.4 min on 16 vCPUs (AMD EPYC).", "Together these used 46 vCPU-minutes.", "Of these, the runs added for a study of the band edges with spin–orbit coupling used 38 vCPU-minutes."]}}